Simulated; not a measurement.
{"formula": "La2Cu2O2TeS", "space_group": "P4mm", "property": "point defect", "of": {"defect": "S vacancy"}, "method": {"name": "r²SCAN supercell at one k-point, searched from several starting structures in PBEsol, corrected for its size, and set against HSE06's band edges", "program": "VASP 6.6.1, with our DFT code for the band edges and the permittivity, and pydefect 0.10.1 for the correction", "known_error": "Seven anion vacancies' levels were 0.6 eV from measured ones on average; formation energies were 0.5 eV off for Schottky and Frenkel pairs, nearly all in halides, and a like calculation of neutral oxygen vacancies was 0.8 eV off."}, "notes": ["Charges from +2 to −4 were calculated, in a supercell of 64 atoms whose images lie 11.5 Å apart. There, at one mean-value k-point, away from Γ, VASP relaxed 20 defect structures with PBEsol, and then, with r²SCAN, the best at each charge that the defect held. A relaxation stops, often at its first step in the second functional, once it is predicted to gain under 4 meV more in the first or 8 meV in the second, and that gain is counted. One that runs out of steps may have up to 50 meV left. The size correction (after Kumagai and Oba) uses a static permittivity of 17 to 23 by axis.", "O₂ is taken as no richer than at 1000 K and 1 bar, and all else is at 0 K.", "The remaining notes are on the crystal's structure and ground state.", "r²SCAN puts Cu's and Ag's filled d levels too high, so such a compound's gap is typically 0.6 to 1.1 eV too narrow, and can close.", "With spin–orbit coupling a gap in r²SCAN is usually too narrow, so it needn't be nearer the real one than the gap without."], "caution": "Some of these results are doubtful; see the notes after them.", "values": {"host_band_gap_eV": 2.3, "stable_charges": [0, -2], "further_charges_may_be_stable": true, "transition_levels": [{"charges": "0/-2", "above_valence_band_eV": 1.7, "below_conduction_band_eV": 0.6}], "formation_energy_with_fermi_level_at_valence_band_top_eV": {"0": 1.81, "-1": 3.53, "-2": 5.21, "-3": 7.55, "-4": 10.03}, "formation_energy_with_fermi_level_in_mid_gap_eV": 1.81, "growth_for_these_energies": {"favours_the_defect": "most", "chemical_potentials_from_elements_at_0_K_eV": {"S": -1.01}, "in_equilibrium_with": ["the phases into which the crystal would decompose, in its place", "elemental Cu", "solid Cu₇Te₄ from OQMD", "solid La₂O₂S from the Materials Project", "solid La₂O₂Te from the Materials Project"]}, "opposite_growth": {"chemical_potentials_from_elements_at_0_K_eV": {"S": -0.84}, "in_equilibrium_with": ["the phases into which the crystal would decompose, in its place", "elemental Cu", "solid La₂O₂S from the Materials Project", "solid LaCuOS from the Materials Project"], "adds_to_formation_energy_eV": 0.17}, "capture_of_a_carrier": {"charge_before": -2, "captures": "hole", "zero_phonon_line_eV": 1.68, "relaxation_energy_eV": 0.38, "mean_phonon_energy_meV": 21, "huang_rhys_factor": 18.4, "classical_barrier_to_nonradiative_capture_eV": 1.1, "emission_peak_if_radiative_eV": 1.3, "emission_width_at_300_K_eV": 0.34}}, "structure": {"cell": {"a": 4.075, "c": 9.011}, "sites": [["La", "1a", 0, 0, 0], ["La", "1b", 0.5, 0.5, 0.2725], ["Cu", "2c", 0.5, 0, 0.6798], ["O", "2c", 0.5, 0, 0.1371], ["Te", "1a", 0, 0, 0.488], ["S", "1b", 0.5, 0.5, 0.8194]], "relaxed_in": "r²SCAN", "starting_structure": "a calculated one from the Open Quantum Materials Database"}, "ground_state": {"method": "r²SCAN", "program": "our DFT code", "energy_above_hull_meV_per_atom": 25, "magnetic_order": "none"}, "notes_on_the_results": {"notes": ["Aligned by the mean electrostatic potential, HSE06's valence-band top lies 0.49 eV below r²SCAN's, and its conduction-band bottom 0.20 eV above r²SCAN's, whose gap is 1.62 eV with the supercell's settings. These values leave out spin–orbit coupling, which narrows the ground state's gap by 0.13 eV. Unless it is said below, a deep level stays put while those edges move, so its depth changes by that edge's shift.", "The level (0/−2) takes more than one electron at once, but there the charge −1 lies 0.02 eV higher, so near that a negative U isn't shown.", "At a charge of 0, one Cu atom nearby moves 1.2 Å towards the site, and then has 3 Cu at 2.40 to 2.47 Å and 2 Te at 2.70 Å. At a charge of −2, one Cu atom nearby moves 2.3 Å, into the empty site, and then has 3 Cu at 2.31 to 2.40 Å and 1 La at 3.25 Å.", "At a charge of −4 it or the atoms near it can rearrange, but the best such structure that was found misses being stable by 0.21 eV where it comes nearest: one Cu atom nearby moves 2.4 Å, into the empty site, and then has 3 Cu at 2.38 Å and 4 La at 3.05 to 3.20 Å.", "These energies put the crystal 25 meV per atom above its competing phases of other formulas, which is within the functional's error, so it is taken as level with them, which narrows the chemical potentials' range or fixes them.", "At a charge of −2 the defect can capture a hole from the valence-band top, which frees 1.68 eV. The atoms then move, by 3.7 amu^½ Å in mass-weighted distance, and give 0.38 eV to phonons, so the emission peaks at 1.30 eV. Of that relaxation, 0.17 eV is the correction for the cell's size, mostly for the ions' polarisation beyond it. The motion and its forces are only those within the cell. By the forces that set off that motion, the phonons' mean energy is 21 meV, and so the Huang–Rhys factor is 18. That makes the band 0.21 eV wide at half its height in the cold, and 0.34 eV at 300 K. The two states' parabolas cross 1.1 eV up, which is the classical barrier to capture without light. Any error in HSE06's gap passes into these energies. This capture is at the level (−1/−2), 1.68 eV above the valence-band top and 0.62 eV below the conduction-band bottom. That isn't among the levels above, since the state at a charge of −1 misses being stable by 0.02 eV where it comes nearest. In that state, with one unpaired electron and 54% of the atoms' spin on four Cu and one La, one Cu atom nearby moves 2.2 Å, into the empty site, and then has 3 Cu at 2.40 Å and 2 La at 3.39 Å. Stiff modes rule the phonons' mean energy, so the Huang–Rhys factor is a lower bound. In our tests in GaN, this method's emission peaks were 0.15 to 0.9 eV too low.", "Much of the conduction-band bottom lies on La, whose 4f levels r²SCAN misplaces, so the defect's levels are less sure than usual.", "The size correction reaches 2.1 eV, so the energy at a charge of −4 is less sure. At a charge of −2 it has in effect become Cu on S's site beside a vacancy of Cu. No barrier to that change was calculated, so a plain vacancy may persist, with other levels. Only the nearest neighbours are listed, so longer bonds may be left out."]}, "run_times": {"this_property": ["Our DFT code, r²SCAN single point (8 atoms, 64 k-points): 10 s on 4 vCPUs (AMD EPYC).", "Our DFT code, HSE06 single point with band energies (8 atoms, 64 k-points, bands at 1 k-point): 45 s on 16 vCPUs (AMD EPYC).", "Our DFT code, r²SCAN single point with band energies (8 atoms, 128 k-points, bands at 4 k-points): 12 s on 4 vCPUs (AMD EPYC).", "Our DFT code, r²SCAN DFPT Γ-point phonons, permittivity and Born charges with their ground state (8 atoms, 100 k-points, 324-point k-mesh for the density and further k-points of its own for the field's response): 37 s on 16 vCPUs (AMD EPYC).", "pydefect, finite-size charge corrections, 24 runs: 2 to 3 s each on 4 vCPUs (AMD EPYC), summing to 58 s.", "Its runs, timed or not, include those on the perfect crystal, and any on an element, but not those behind its hull of competing phases."]}}